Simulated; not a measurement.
{"formula": "Hf4CoRu3", "space_group": "Pmmm", "property": "Bader charges", "method": {"name": "r²SCAN, with Bader's analysis of the density", "program": "our DFT code", "known_error": "In our tests on over 100 crystals, our DFT code's and VASP's mean charges of an element differed by 0.01 e in the median, and by about 0.3 e at most, in perchlorates, where our DFT code's match a calculation with all the electrons."}, "notes": ["Sites are numbered by element in the order of the structure's list, and are given only where an element's atoms differ by 0.05 e or more.", "A Bader charge is not an oxidation state: in a salt it's usually smaller, and in an alloy it also counts how the atoms share the space.", "Our own script averages the atoms' charges, and gives any maximum of the density on a bond between two like atoms of a non-metal or metalloid to those atoms.", "Electrons between the atoms, as in an electride, count as an atom's unless the density has a maximum there.", "The values leave out spin–orbit coupling.", "The remaining notes are on the crystal's structure and ground state.", "r²SCAN puts the magnetic metals Cr, Fe and Co too low in energy beside many of their compounds, so one that has been made can seem unstable, most of all where that element is among its competing phases.", "r²SCAN can give a metal moments that are too large, or that the real one lacks, and can choose the wrong order."], "structure": {"cell": {"a": 3.208, "b": 4.553, "c": 9.118}, "sites": [["Hf", "1a", 0, 0, 0], ["Hf", "1c", 0, 0, 0.5], ["Hf", "2r", 0, 0.5, 0.247], ["Co", "1f", 0.5, 0.5, 0], ["Ru", "1h", 0.5, 0.5, 0.5], ["Ru", "2s", 0.5, 0, 0.2494]], "relaxed_in": "r²SCAN", "starting_structure": "a calculated one from the Alexandria database"}, "values": {"mean_charges_e": {"Hf": 1.52, "Co": -1.09, "Ru": -1.67}, "charges_of_unlike_sites_e": {"Hf1": 1.47, "Hf2": 1.57, "Hf3": 1.52, "Ru1": -1.57, "Ru2": -1.71}, "mean_basin_volumes_Å3": {"Hf": 13.2, "Co": 17.0, "Ru": 21.2}}, "ground_state": {"method": "r²SCAN", "program": "our DFT code", "energy_above_hull_meV_per_atom": 22, "magnetic_order": "ferromagnetic"}, "run_times": {"this_property": ["Our DFT code, r²SCAN single point with Bader charges (8 atoms, 800 k-points, spin-polarised): 52 s on 16 vCPUs (AMD EPYC)."]}}